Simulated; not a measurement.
{"film": "amorphous SiO₂ of low density", "gas": "H₂O", "method": "Plane-wave PAW DFT in VASP 6.6.1, at Γ, in fixed periodic cells with one neutral molecule or atom of the gas. The learned potential PET-MAD-S 1.6, with D3, proposed the sites and paths, and chose the optimiser's steps. Any structure here was then relaxed on r²SCAN+rVV10's own forces, with a cutoff of 400 eV and VASP's standard PAW datasets for most non-metals. Those settings also gave the vibrations, and leave multiple bonds such as N₂'s about 1% too long. Energies are single points at those structures, with more accurate datasets and a cutoff of 600 eV, in r²SCAN+rVV10, rev-vdW-DF2, PBE0-D3(BJ) and r²SCAN. The last lacks long-range dispersion, and any of them may prefer another site or path than the first's. Spin is assumed to be absent. Energies have no zero-point or thermal term, unless they say so.", "cells": "The film is modelled by 5 periodic cells, with no surface, which were chosen from 12 for a low energy and a wide gap. Each was built from chosen groups, with no dangling bond, by Wooten, Winer and Weaire's bond switching on our own rough springs, at a chosen 1.8 g/cm³, so its chemistry is assumed, and a deposited film has more defects. The learned potential PET-MAD-S 1.6 then relaxed each, with or without a brief anneal, and kept whichever of 60 or more local disturbances lowered it, and r²SCAN+rVV10 relaxed it to zero stress. This case tried 5 of them, with their atoms relaxed again in VASP.", "check_against_measurements": "This case has no verdict of its own. r²SCAN+rVV10's medians, with zero-point energy, were compared with measurements by marks that were set beforehand. Plain, melt-quenched amorphous SiO₂ passes, against silica glass. For He, Ne, H₂, O₂, Ar and N₂ the barriers to diffusion are off by 0.11 eV (14%) on average, and the permeabilities, at 200 to 1,000 °C, by a factor of 5. With Kr too, the permeabilities' activation energies are off by 0.16 eV (19%). Ar's barriers are too high, and O₂'s and N₂'s too low. SiO₂ of ordinary density that was built by bond switching is too open: its permeabilities are about 30 times too high, and their activation energies just miss their mark of 25%. A looser set of four barriers to diffusion, whose real films may differ from these cells, is off by 44%, and misses its mark of 35%. He's in amorphous ZrSiO₄ is within 1%, and water's is too low by under 10% in SiO₂ and by about a quarter in porous SiCOH, but H₂'s in hydrogenated carbon is six times too high. Against membranes that probably have pores or defects, with no mark, the activation energies of He and H₂ in SiC:H are six to eight times too high, and in the most methylated SiCOH, He's is about 20% too high and CO₂'s a third of the measured one. So a deposited film may pass a gas far more easily than these cells do.", "known_errors": "These are of the barrier to permeation in r²SCAN+rVV10, with percentages of the values' mean size. A case's cells scatter by 0.42 eV (37%) on average, as a standard deviation, so a median of five is itself rough. In cells of 22 films, nearly all of light elements, eight k-points or single points in a second code (our DFT code) each moved it by under 0.01 eV (under 1%) on average. Relaxing at the final settings moved it by 0.02 eV (1%), mostly through one cell that fell by a fifth. In the learned potential, eight copies of the cell with one molecule lowered it by 0.04 eV (3%) on average, and by up to 0.12 eV, in the 20 that converged. A harder search from another seed gave the same value, to 0.03 eV, in 24 of 28 cells, a lower one in two, a higher one in one, and no path in one. ", "film_alone": {"atoms_in_a_cell": {"Si": 36, "O": 72}, "density_g_per_cm3": 1.95, "median_gap_at_Γ_eV": {"r²SCAN+rVV10": 6.31, "rev-vdW-DF2": 5.48, "PBE0-D3(BJ)": 8.24, "r²SCAN": 6.42}}, "definitions": "A cell's path is the lowest that was found on which the gas can go on without end, in any one direction, through the periodic film. A window is a narrow place between two voids, and a top is a maximum of the energy along a path. The barrier to permeation is the highest top's energy minus the free gas's, and is negative where the whole path lies below that. The barrier to diffusion is that top's energy minus the cell's lowest site's, for a gas that has come to equilibrium among the sites. The gas has to stay whole, with no new covalent bond, though it may bind to a metal's ion, and H₂O, NH₃, HF and H₂ to any cation. Nothing here includes pinholes, cracks, grain boundaries, pores wider than a cell or transport after a reaction, any of which can carry far more in a real film. The potential searched the windows, dropping any hop in which the gas reacts, and it alone shows that a path joins up. DFT converged those of its tops that could be the highest, and their rivals, and then relaxed to both sides of the highest. A ring is a loop of the film's bonds at that top. The gas is followed in straight lines from the top to the minima on both sides, and may cross the smallest ring well before or after the top, which counts only if that ring is still whole. A larger ring is also named if one was found around the gas at the top. A top's lowest vibration is taken for the one along the path, and is left out. The gas's vibrations are harmonic, with the film held. One whose force constant is negative or under 0.05 eV/Å² is listed as soft, and is raised to that wherever it's used. The film's strain energy is that of its atoms as they stand, with the gas taken away, minus the relaxed film's. Two of the film's atoms count as bonded up to 0.33 Å beyond their covalent radii's sum, but not a metal to a metal, Si or Ge, nor two cations that only share an edge. A bond is listed as broken or made only if their distance also changes by more than 0.5 Å.", "cells_with_a_value": 5, "doubts": ["Some of these results are doubtful; see the notes after them."], "median_barrier_to_permeation_eV": {"r²SCAN+rVV10": -0.26, "rev-vdW-DF2": -0.22, "PBE0-D3(BJ)": -0.26, "r²SCAN": -0.16}, "methods_with_dispersion_agree_on_that": {"on_the_sign": true, "spread_eV": 0.04, "as_a_percent_of_r²SCAN+rVV10's": 15}, "median_barrier_to_diffusion_eV": {"r²SCAN+rVV10": 0.28, "rev-vdW-DF2": 0.24, "PBE0-D3(BJ)": 0.22, "r²SCAN": 0.22}, "r²SCAN+rVV10's_medians_with_the_gas's_zero-point_energy_eV": {"permeation": -0.21, "diffusion": 0.22}, "rough_permeability": {"about": "By transition-state theory at each cell's highest top alone: (kT/h) × (q_top/q_gas) × exp(−E/kT) × L²/(3V) ÷ RT. E is the barrier to permeation with no zero-point energy, L the path's repeat and V the cell's volume. q_top is the partition function of the gas's vibrations there, less the lowest, and q_gas the free ideal gas's in a unit volume, both from the bottoms of their wells. Every method takes r²SCAN+rVV10's vibrations. For a dilute gas, the flux through a film is this times the difference in pressure, divided by the thickness. It leaves out other paths and tops, tunnelling, the film's own motion and any change in the film on heating. It's therefore uncertain by a power of ten at best, and by many where the barrier is high, the film is cold or the cells differ. At 25 °C the median cell's lowest site would be half full at about 1e5 Pa, above which the gas isn't dilute and this may not hold.", "median_log10_of_mol_per_m_s_Pa": {"25 °C": {"r²SCAN+rVV10": -10.7, "rev-vdW-DF2": -11.6, "PBE0-D3(BJ)": -11.0, "r²SCAN": -12.6}, "200 °C": {"r²SCAN+rVV10": -12.0, "rev-vdW-DF2": -12.6, "PBE0-D3(BJ)": -12.1, "r²SCAN": -13.2}, "400 °C": {"r²SCAN+rVV10": -12.5, "rev-vdW-DF2": -12.9, "PBE0-D3(BJ)": -12.6, "r²SCAN": -13.4}, "900 °C": {"r²SCAN+rVV10": -12.9, "rev-vdW-DF2": -13.1, "PBE0-D3(BJ)": -13.0, "r²SCAN": -13.4}}, "r²SCAN+rVV10's_in_each_cell": {"25 °C": [-10.7, -10.0, -10.2, -16.1, -14.9], "200 °C": [-12.0, -11.3, -11.4, -15.8, -15.0], "400 °C": [-12.5, -11.9, -11.9, -15.6, -15.0], "900 °C": [-12.9, -12.3, -12.3, -15.2, -14.8]}}, "by_cell": {"cell 1": {"search": "The potential tried 74 windows and relaxed 124 hops among 75 sites, in 57,826 force calls. The path repeats after 12.0 Å. DFT was run at 6 of its 8 tops, and at 10 of rival paths.", "highest_top": {"energy_above_the_free_gas_eV": {"r²SCAN+rVV10": -0.27, "rev-vdW-DF2": -0.22, "PBE0-D3(BJ)": -0.26, "r²SCAN": -0.16}, "r²SCAN+rVV10": {"it_is": "the highest of a few structures that were relaxed across the path, as no saddle converged near the proposed one", "zero-point_energy_above_the_free_gas's_eV": 0.06, "gas's_wavenumbers_per_cm": [70, 100, 200, 310, 340, 1620, 3760, 3860], "gas's_bonds_Å": [0.966, 0.967], "nearest_contacts_Å": "H···O 2.19, H···O 2.24, H···O 2.62, H···Si 3.01, H···Si 3.04, H···O 3.04", "gas's_Bader_charge": -0.02, "from_its_centre_to_the_untouched_film's_nearest_atom_Å": 3.02, "film's_largest_move_Å": "O 0.05", "film's_strain_energy_eV": 0.01, "film's_bonds_changed": "none", "gas's_atoms_from_its_centre_Å": "O 0.04 0.03 -0.05; H -0.38 -0.84 -0.11; H -0.22 0.36 0.83", "film's_atoms_within_4_Å_of_that_centre": "O -2.04 -2.19 0.32; O -0.43 1.72 2.59; O -1.44 -1.15 2.59; O 1.34 2.96 1.01; Si -2.68 -1.58 1.67; Si 0.94 2.59 2.53; O -1.72 -2.87 -2.09; O -3.64 -0.27 1.50"}}, "barrier_to_diffusion_eV": {"r²SCAN+rVV10": 0.21, "rev-vdW-DF2": 0.18, "PBE0-D3(BJ)": 0.13, "r²SCAN": 0.15}}, "cell 2": {"search": "The potential tried 73 windows and relaxed 46 hops among 61 sites, in 25,072 force calls. The path repeats after 12.5 Å. DFT was run at 7 of its 7 tops, and at 9 of rival paths.", "highest_top": {"energy_above_the_free_gas_eV": {"r²SCAN+rVV10": -0.28, "rev-vdW-DF2": -0.26, "PBE0-D3(BJ)": -0.26, "r²SCAN": -0.17}, "r²SCAN+rVV10": {"it_is": "a converged saddle", "zero-point_energy_above_the_free_gas's_eV": 0.04, "gas's_wavenumbers_per_cm": ["soft", 80, 90, 210, 300, 1600, 3770, 3880], "gas's_bonds_Å": [0.966, 0.966], "nearest_contacts_Å": "H···O 2.51, H···O 2.61, H···O 2.86, O···O 3.27, H···Si 3.34, O···Si 3.51", "gas's_Bader_charge": -0.01, "from_its_centre_to_the_untouched_film's_nearest_atom_Å": 3.04, "film's_largest_move_Å": "O 0.13", "film's_strain_energy_eV": 0.02, "film's_bonds_changed": "none", "gas's_atoms_from_its_centre_Å": "O -0.06 -0.03 0.00; H 0.74 -0.36 0.43; H 0.21 0.82 -0.38", "film's_atoms_within_4_Å_of_that_centre": "O -2.06 1.91 -1.04; O 2.44 1.87 0.05; O -3.23 -0.58 -0.59; Si -3.35 1.03 -0.56; O 2.71 0.55 2.29; Si 2.72 2.03 1.64"}}, "barrier_to_diffusion_eV": {"r²SCAN+rVV10": 0.28, "rev-vdW-DF2": 0.24, "PBE0-D3(BJ)": 0.22, "r²SCAN": 0.22}, "the_step_across_that_top_in_r²SCAN+rVV10": {"gas's_move_Å": 3.6, "film's_largest_move_Å": 0.3, "smallest_ring_found_that_the_gas_passes_through": "Si₁₃O₁₃", "top_above_the_minima_on_its_two_sides,_at_the_relaxations'_settings_eV": [0.28, 0.05]}}, "cell 3": {"search": "The potential tried 75 windows and relaxed 95 hops among 72 sites, in 48,024 force calls. The path repeats after 12.1 Å. DFT was run at 9 of its 17 tops, and at 7 of rival paths.", "highest_top": {"energy_above_the_free_gas_eV": {"r²SCAN+rVV10": -0.26, "rev-vdW-DF2": -0.24, "PBE0-D3(BJ)": -0.26, "r²SCAN": -0.16}, "r²SCAN+rVV10": {"it_is": "a converged saddle", "zero-point_energy_above_the_free_gas's_eV": 0.04, "gas's_wavenumbers_per_cm": ["soft", 80, 170, 230, 290, 1600, 3760, 3870], "gas's_bonds_Å": [0.966, 0.967], "nearest_contacts_Å": "H···O 2.25, H···O 2.53, H···O 2.72, H···Si 3.15, H···Si 3.18, H···Si 3.27", "gas's_Bader_charge": -0.02, "from_its_centre_to_the_untouched_film's_nearest_atom_Å": 3.12, "film's_largest_move_Å": "O 0.04", "film's_strain_energy_eV": 0.01, "film's_bonds_changed": "none", "gas's_atoms_from_its_centre_Å": "O -0.04 -0.03 -0.04; H -0.03 -0.05 0.93; H 0.69 0.55 -0.29", "film's_atoms_within_4_Å_of_that_centre": "O -0.04 -1.18 2.87; O 2.08 0.39 -2.62; O 2.19 2.45 -1.03; Si -0.01 -2.78 2.56; O 1.37 -3.12 1.77"}}, "barrier_to_diffusion_eV": {"r²SCAN+rVV10": 0.24, "rev-vdW-DF2": 0.22, "PBE0-D3(BJ)": 0.18, "r²SCAN": 0.19}, "the_step_across_that_top_in_r²SCAN+rVV10": {"gas's_move_Å": 3.6, "film's_largest_move_Å": 0.1, "top_above_the_minima_on_its_two_sides,_at_the_relaxations'_settings_eV": [0.08, 0.08]}}, "cell 4": {"search": "The potential tried 70 windows and relaxed 68 hops among 67 sites, in 47,252 force calls. The path repeats after 12.5 Å. DFT was run at 2 of its 11 tops, and at 3 of rival paths.", "highest_top": {"energy_above_the_free_gas_eV": {"r²SCAN+rVV10": -0.03, "rev-vdW-DF2": 0.09, "PBE0-D3(BJ)": 0.08, "r²SCAN": 0.17}, "r²SCAN+rVV10": {"it_is": "a converged saddle", "zero-point_energy_above_the_free_gas's_eV": 0.09, "gas's_wavenumbers_per_cm": [200, 250, 280, 460, 480, 1590, 3750, 3840], "gas's_bonds_Å": [0.966, 0.966], "nearest_contacts_Å": "H···O 1.86, H···O 1.92, O···O 2.62, H···O 2.82, H···Si 2.86, H···Si 2.86", "gas's_Bader_charge": -0.03, "from_its_centre_to_the_untouched_film's_nearest_atom_Å": 2.33, "film's_largest_move_Å": "O 0.36", "film's_strain_energy_eV": 0.22, "film's_bonds_changed": "none", "gas's_atoms_from_its_centre_Å": "O 0.03 0.05 0.01; H -0.86 0.00 -0.34; H 0.33 -0.86 0.12", "film's_atoms_within_4_Å_of_that_centre": "O 2.11 -1.44 0.54; O -1.99 -1.17 -1.26; O 0.53 2.60 0.38; O 2.42 0.96 1.61; Si 2.57 -0.62 1.88; Si 1.99 2.40 1.02; O -0.93 2.61 -1.86; Si -0.72 3.27 -0.39; Si -1.37 -1.49 -2.73; O -0.68 -2.57 2.12; O 1.50 -1.11 2.98; O -1.00 -0.08 -3.43; Si -3.09 -1.92 -0.30; O -0.01 -2.39 -2.78; Si 3.11 -1.88 -0.64; O -1.95 3.18 0.65; O -1.50 2.08 2.93; O -3.58 -1.15 1.04; O 2.44 -2.32 -2.01"}}, "barrier_to_diffusion_eV": {"r²SCAN+rVV10": 0.45, "rev-vdW-DF2": 0.44, "PBE0-D3(BJ)": 0.43, "r²SCAN": 0.45}, "the_step_across_that_top_in_r²SCAN+rVV10": {"gas's_move_Å": 3.1, "film's_largest_move_Å": 0.4, "smallest_ring_found_that_the_gas_passes_through": "Si₉O₉", "top_above_the_minima_on_its_two_sides,_at_the_relaxations'_settings_eV": [0.41, 0.32]}}, "cell 5": {"search": "The potential tried 73 windows and relaxed 67 hops among 87 sites, in 44,655 force calls. The path repeats after 12.2 Å. DFT was run at 2 of its 7 tops, and at 6 of rival paths.", "highest_top": {"energy_above_the_free_gas_eV": {"r²SCAN+rVV10": -0.1, "rev-vdW-DF2": 0.06, "PBE0-D3(BJ)": 0.0, "r²SCAN": 0.06}, "r²SCAN+rVV10": {"it_is": "a converged saddle", "zero-point_energy_above_the_free_gas's_eV": 0.09, "gas's_wavenumbers_per_cm": [210, 250, 270, 350, 490, 1580, 3750, 3880], "gas's_bonds_Å": [0.964, 0.967], "nearest_contacts_Å": "H···O 1.89, H···O 2.36, H···O 2.45, H···O 2.45, O···O 2.76, O···O 2.80", "gas's_Bader_charge": -0.02, "from_its_centre_to_the_untouched_film's_nearest_atom_Å": 2.38, "film's_largest_move_Å": "O 0.42", "film's_strain_energy_eV": 0.13, "film's_bonds_changed": "none", "gas's_atoms_from_its_centre_Å": "O -0.05 -0.02 -0.03; H 0.87 -0.26 -0.17; H -0.07 0.59 0.71", "film's_atoms_within_4_Å_of_that_centre": "O -1.25 1.24 2.04; O 0.67 -1.11 -2.45; O 1.51 1.33 -1.92; O 1.57 2.28 0.47; O -1.56 -2.04 -1.17; O -2.19 -1.23 1.30; Si -2.73 -1.58 -0.19; Si 1.37 2.69 -1.08; Si 0.95 0.37 -3.05; Si -2.25 -0.04 2.37; Si -0.68 -2.04 -2.50; O -3.57 -0.28 -0.72; O 0.00 3.47 -1.46; O -0.44 0.92 -3.68; Si -0.70 2.39 3.08"}}, "barrier_to_diffusion_eV": {"r²SCAN+rVV10": 0.45, "rev-vdW-DF2": 0.53, "PBE0-D3(BJ)": 0.46, "r²SCAN": 0.43}, "the_step_across_that_top_in_r²SCAN+rVV10": {"gas's_move_Å": 4.2, "film's_largest_move_Å": 0.5, "smallest_ring_found_that_the_gas_passes_through": "Si₇O₇", "top_above_the_minima_on_its_two_sides,_at_the_relaxations'_settings_eV": [0.29, 0.37]}}}, "notes_on_the_results": {"doubts": ["The relaxations from the two sides of cell 1's highest top ended in about the same place, so DFT hasn't shown what it joins.", "The search in cell 1 stopped at its limit, so a lower path is more likely to have been missed there.", "In cell 2, r²SCAN+rVV10 confirmed no saddle at 1 of the path's tops, and slid well aside and below the proposal there, so the value may be too low.", "The search in cell 2 stopped at its limit, so a lower path is more likely to have been missed there.", "The search in cell 3 stopped at its limit, so a lower path is more likely to have been missed there.", "In cell 5, r²SCAN+rVV10 confirmed no saddle at 1 of the path's tops, and slid well aside and below the proposal there, so the value may be too low.", "The search in cell 5 stopped at its limit, so a lower path is more likely to have been missed there."]}, "run_times": ["r²SCAN+rVV10 relaxation and vibrations of the free gas, in VASP (3 atoms): 507 s on 16 vCPUs (Intel Xeon).", "single points in r²SCAN+rVV10, then rev-vdW-DF2, then r²SCAN, then PBE0-D3(BJ), in VASP, 16 runs (3 to 111 atoms): 158 to 2,204 s each on 16 vCPUs (AMD EPYC, Intel Xeon).", "r²SCAN+rVV10 relaxation of the film alone, in VASP, 7 runs (108 atoms): 182 to 601 s each on 16 vCPUs (AMD EPYC, Intel Xeon).", "the search for sites and paths with the learned potential PET-MAD-S 1.6, 5 runs (111 atoms): 3,913 to 10,512 s each on 16 vCPUs (AMD EPYC).", "r²SCAN+rVV10 relaxation of the gas at a site, in VASP, 20 runs (111 atoms): 180 to 979 s each on 16 vCPUs (AMD EPYC, Intel Xeon).", "r²SCAN+rVV10 search for the saddle at a top, in VASP, 61 runs (111 atoms): 300 to 4,339 s each on 16 vCPUs (AMD EPYC, Intel Xeon).", "r²SCAN+rVV10 relaxations from both sides of the highest top, in VASP, 5 runs (111 atoms): 1,067 to 2,432 s each on 16 vCPUs (AMD EPYC, Intel Xeon).", "single points in r²SCAN+rVV10, in VASP, 10 runs (108 atoms): 239 to 694 s each on 16 vCPUs (AMD EPYC, Intel Xeon).", "r²SCAN+rVV10 vibrations of the gas in the held film, in VASP, 10 runs (111 atoms): 905 to 1,457 s each on 16 vCPUs (AMD EPYC, Intel Xeon)."]}